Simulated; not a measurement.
{"series": "Guests as interstitials at the coincidence interface of B20 CoSi(001) with Ta-terminated WC-type TaN(0001)", "what_changes": "the guest", "about": "These values are gathered from the members' own records, and the series may have further members that aren't given here. A pair of members is compared in the methods that have both. The methods disagree on it if two put it in opposite orders, each by more than any stated margin, and it's otherwise too close to tell if one is within that margin. Signs are counted likewise. A percentage is null where the mean size is within the margin. Agreement between methods doesn't show that they're right.", "quantities": [{"quantity": "segregation energy, in eV: the guest's lowest form at the interface less its lowest in the bulk, so negative where it's bound", "methods_and_checks": [{"for": ["H as an interstitial", "C as an interstitial", "N as an interstitial", "O as an interstitial", "F as an interstitial"], "about": "r²SCAN relaxations, from a learned potential's search, with the other methods as single points on those structures, scaled to their own lattices. They're at 0 K, with one guest in a small periodic cell. A guest is kept to its named sort of site, in the bulk too, though it may prefer another. In our tests on 6 cases at interfaces, twice the area moved the lowest segregation energy by 0.04 eV on average (8% of the mean size, and at most 0.11 eV), and the change in the work of separation by 0.07 eV on average (8% of the mean size, and at most 0.18 eV). Harder searches on other potentials found a form over 0.05 eV lower, in the bulk or at the interface, in none of 20 random cases, and on the faces in 4 of 20. None of those tests had a compound wire or SiO2. An added guest in a conducting compound has many forms. Too few measurements could be compared to pass or fail our segregation energies at interfaces. Against the only one, a loosely measured enthalpy at Al's interface with Al₂O₃, r²SCAN bound the guest too weakly, by 57% of the measured size."}, {"for": ["B as an interstitial"], "about": "r²SCAN relaxations, from a learned potential's search, with the other methods as single points on those structures, scaled to their own lattices. They're at 0 K, with one guest in a small periodic cell. A guest is kept to its named sort of site, in the bulk too, though it may prefer another. In our tests on 6 cases at interfaces, twice the area moved the lowest segregation energy by 0.04 eV on average (8% of the mean size, and at most 0.11 eV), and the change in the work of separation by 0.07 eV on average (8% of the mean size, and at most 0.18 eV). Harder searches on other potentials found a form over 0.05 eV lower, in the bulk or at the interface, in none of 20 random cases, and on the faces in 4 of 20. None of those tests had a compound wire or SiO2. An added guest in a conducting compound has many forms. The perfect crystal's energy, from which a segregation energy counts, is corrected to a cell of 432 sites, by r²SCAN's change there, in every method. Too few measurements could be compared to pass or fail our segregation energies at interfaces. Against the only one, a loosely measured enthalpy at Al's interface with Al₂O₃, r²SCAN bound the guest too weakly, by 57% of the measured size."}], "members": [{"member": "H as an interstitial", "note": "r²SCAN gives CoSi moments here that are probably that functional's error, and which have moved its values at such interfaces by up to about 30%. So the other methods are the better guide. In r²SCAN, at the interface, the cell without the guest is magnetic, which may be an artefact.", "r²SCAN": -0.92, "PBEsol": -0.78, "RPBE": -0.85}, {"member": "B as an interstitial", "note": "r²SCAN gives CoSi moments here that are probably that functional's error, and which have moved its values at such interfaces by up to about 30%. So the other methods are the better guide. In r²SCAN, at the interface, the cell without the guest is magnetic, which may be an artefact.", "r²SCAN": -2.75, "PBEsol": -2.7, "RPBE": -2.54}, {"member": "C as an interstitial", "note": "r²SCAN gives CoSi moments here that are probably that functional's error, and which have moved its values at such interfaces by up to about 30%. So the other methods are the better guide. In r²SCAN, at the interface, the cell without the guest is magnetic, which may be an artefact.", "r²SCAN": -3.79, "PBEsol": -3.83, "RPBE": -3.41}, {"member": "N as an interstitial", "note": "r²SCAN gives CoSi moments here that are probably that functional's error, and which have moved its values at such interfaces by up to about 30%. So the other methods are the better guide. In r²SCAN, at the interface, the cell without the guest is magnetic, which may be an artefact.", "r²SCAN": -3.88, "PBEsol": -3.85, "RPBE": -3.59}, {"member": "O as an interstitial", "note": "r²SCAN gives CoSi moments here that are probably that functional's error, and which have moved its values at such interfaces by up to about 30%. So the other methods are the better guide. In r²SCAN, in the perfect crystal, the final single point has forces of up to 0.46 eV/Å, so the form may lie somewhat lower. In r²SCAN, at the interface, the final single point has forces of up to 0.47 eV/Å, so the form may lie somewhat lower. In r²SCAN, at the interface, the cell without the guest is magnetic, which may be an artefact.", "r²SCAN": -3.69, "PBEsol": -3.76, "RPBE": -3.5}, {"member": "F as an interstitial", "note": "r²SCAN gives CoSi moments here that are probably that functional's error, and which have moved its values at such interfaces by up to about 30%. So the other methods are the better guide. In r²SCAN, in the perfect crystal, the final single point has forces of up to 0.46 eV/Å, so the form may lie somewhat lower. In r²SCAN, at the interface, the cell without the guest is magnetic, which may be an artefact.", "r²SCAN": -4.18, "PBEsol": -4.29, "RPBE": -4.02}], "agreement": {"margin": 0.05, "all methods": {"on_each_member's_sign": {"agree": 6, "disagree": 0}, "on_each_pair's_order": {"agree": 13, "disagree": 1, "too_close_to_tell": 1}}, "PBEsol against r²SCAN": {"on_each_member's_sign": {"agree": 6, "disagree": 0}, "on_each_pair's_order": {"agree": 14, "disagree": 0, "too_close_to_tell": 1}, "mean_difference": 0.0, "mean_absolute_difference_as_percent_of_the_mean_size": 2.3, "mean_absolute_difference_in_changes_between_members_as_percent_of_their_mean_size": 8.5}, "RPBE against r²SCAN": {"on_each_member's_sign": {"agree": 6, "disagree": 0}, "on_each_pair's_order": {"agree": 14, "disagree": 1}, "mean_difference": 0.217, "mean_absolute_difference_as_percent_of_the_mean_size": 6.8, "mean_absolute_difference_in_changes_between_members_as_percent_of_their_mean_size": 9.9}}}, {"quantity": "change in the ideal work of separation, in eV for each guest, when the interface is parted into two free faces, with the guest on the face of the wire", "methods_and_checks": ["r²SCAN relaxations, from a learned potential's search, with the other methods as single points on those structures, scaled to their own lattices. They're at 0 K, with one guest in a small periodic cell. A guest is kept to its named sort of site, in the bulk too, though it may prefer another. In our tests on 6 cases at interfaces, twice the area moved the lowest segregation energy by 0.04 eV on average (8% of the mean size, and at most 0.11 eV), and the change in the work of separation by 0.07 eV on average (8% of the mean size, and at most 0.18 eV). Harder searches on other potentials found a form over 0.05 eV lower, in the bulk or at the interface, in none of 20 random cases, and on the faces in 4 of 20. None of those tests had a compound wire or SiO2. An added guest in a conducting compound has many forms. This sort missed its lab check, of the sign of a guest's effect on adhesion. With the guest in the lowest form that counted on either face, r²SCAN (in some cases r²SCAN+rVV10) had the right sign in 12 of 13 cases where it lowers a measured adhesion, and in 6 of 11 where it raises one (3 of 11 before we found values on oxides' faces unsound, and stopped counting them). With the guest kept on the wire's face those were 9 of 13 and 9 of 11. Most of the measurements are loose, and a bare face can be far more reactive than a real one."], "members": [{"member": "H as an interstitial", "note": "r²SCAN gives CoSi moments here that are probably that functional's error, and which have moved its values at such interfaces by up to about 30%. So the other methods are the better guide. In r²SCAN, at the interface, the cell without the guest is magnetic, which may be an artefact. In r²SCAN and RPBE, on the faces, the cell without the guest is magnetic, which may be an artefact. The clean CoSi parts more easily within itself, so this isn't where the joint would break, and its own atoms may also gain by staying on the other face.", "r²SCAN": -0.34, "PBEsol": -0.18, "RPBE": -0.22}, {"member": "B as an interstitial", "note": "r²SCAN gives CoSi moments here that are probably that functional's error, and which have moved its values at such interfaces by up to about 30%. So the other methods are the better guide. In r²SCAN, at the interface, the cell without the guest is magnetic, which may be an artefact. In r²SCAN and RPBE, on the faces, the cell without the guest is magnetic, which may be an artefact. The clean CoSi parts more easily within itself, so this isn't where the joint would break, and its own atoms may also gain by staying on the other face.", "r²SCAN": 0.69, "PBEsol": 0.77, "RPBE": 0.8}, {"member": "C as an interstitial", "note": "r²SCAN gives CoSi moments here that are probably that functional's error, and which have moved its values at such interfaces by up to about 30%. So the other methods are the better guide. In r²SCAN, at the interface, the cell without the guest is magnetic, which may be an artefact. A form on the faces that relaxed about 0.9 eV lower isn't counted, since in it the guest has sunk into the other material, or displaced one of its atoms. In r²SCAN and RPBE, on the faces, the cell without the guest is magnetic, which may be an artefact. The clean CoSi parts more easily within itself, so this isn't where the joint would break, and its own atoms may also gain by staying on the other face.", "r²SCAN": 1.0, "PBEsol": 1.18, "RPBE": 0.9}, {"member": "N as an interstitial", "note": "r²SCAN gives CoSi moments here that are probably that functional's error, and which have moved its values at such interfaces by up to about 30%. So the other methods are the better guide. In r²SCAN, at the interface, the cell without the guest is magnetic, which may be an artefact. In r²SCAN and RPBE, on the faces, the cell without the guest is magnetic, which may be an artefact. The clean CoSi parts more easily within itself, so this isn't where the joint would break, and its own atoms may also gain by staying on the other face.", "r²SCAN": 0.69, "PBEsol": 1.04, "RPBE": 0.77}, {"member": "O as an interstitial", "note": "r²SCAN gives CoSi moments here that are probably that functional's error, and which have moved its values at such interfaces by up to about 30%. So the other methods are the better guide. In r²SCAN, in the perfect crystal, the final single point has forces of up to 0.46 eV/Å, so the form may lie somewhat lower. In r²SCAN, at the interface, the final single point has forces of up to 0.47 eV/Å, so the form may lie somewhat lower. In r²SCAN, at the interface, the cell without the guest is magnetic, which may be an artefact. In r²SCAN and RPBE, on the faces, the cell without the guest is magnetic, which may be an artefact. The clean CoSi parts more easily within itself, so this isn't where the joint would break, and its own atoms may also gain by staying on the other face.", "r²SCAN": -0.42, "PBEsol": -0.22, "RPBE": -0.43}, {"member": "F as an interstitial", "note": "r²SCAN gives CoSi moments here that are probably that functional's error, and which have moved its values at such interfaces by up to about 30%. So the other methods are the better guide. In r²SCAN, in the perfect crystal, the final single point has forces of up to 0.46 eV/Å, so the form may lie somewhat lower. In r²SCAN, at the interface, the cell without the guest is magnetic, which may be an artefact. In r²SCAN and RPBE, on the faces, the cell without the guest is magnetic, which may be an artefact. The clean CoSi parts more easily within itself, so this isn't where the joint would break, and its own atoms may also gain by staying on the other face.", "r²SCAN": -2.44, "PBEsol": -2.25, "RPBE": -2.39}], "agreement": {"margin": 0.05, "all methods": {"on_each_member's_sign": {"agree": 6, "disagree": 0}, "on_each_pair's_order": {"agree": 13, "disagree": 0, "too_close_to_tell": 2}}, "PBEsol against r²SCAN": {"on_each_member's_sign": {"agree": 6, "disagree": 0}, "on_each_pair's_order": {"agree": 13, "disagree": 0, "too_close_to_tell": 2}, "mean_difference": 0.193, "mean_absolute_difference_as_percent_of_the_mean_size": 20.8, "mean_absolute_difference_in_changes_between_members_as_percent_of_their_mean_size": 6.9}, "RPBE against r²SCAN": {"on_each_member's_sign": {"agree": 6, "disagree": 0}, "on_each_pair's_order": {"agree": 14, "disagree": 0, "too_close_to_tell": 1}, "mean_difference": 0.0417, "mean_absolute_difference_as_percent_of_the_mean_size": 8.4, "mean_absolute_difference_in_changes_between_members_as_percent_of_their_mean_size": 6.9}}}, {"quantity": "change in the ideal work of separation, in eV for each guest, when the interface is parted into two free faces, with the guest on the face of the other material", "methods_and_checks": ["r²SCAN relaxations, from a learned potential's search, with the other methods as single points on those structures, scaled to their own lattices. They're at 0 K, with one guest in a small periodic cell. A guest is kept to its named sort of site, in the bulk too, though it may prefer another. In our tests on 6 cases at interfaces, twice the area moved the lowest segregation energy by 0.04 eV on average (8% of the mean size, and at most 0.11 eV), and the change in the work of separation by 0.07 eV on average (8% of the mean size, and at most 0.18 eV). Harder searches on other potentials found a form over 0.05 eV lower, in the bulk or at the interface, in none of 20 random cases, and on the faces in 4 of 20. None of those tests had a compound wire or SiO2. An added guest in a conducting compound has many forms. This sort missed its lab check, of the sign of a guest's effect on adhesion. With the guest in the lowest form that counted on either face, r²SCAN (in some cases r²SCAN+rVV10) had the right sign in 12 of 13 cases where it lowers a measured adhesion, and in 6 of 11 where it raises one (3 of 11 before we found values on oxides' faces unsound, and stopped counting them). With the guest kept on the wire's face those were 9 of 13 and 9 of 11. Most of the measurements are loose, and a bare face can be far more reactive than a real one."], "members": [{"member": "H as an interstitial", "note": "r²SCAN gives CoSi moments here that are probably that functional's error, and which have moved its values at such interfaces by up to about 30%. So the other methods are the better guide. In r²SCAN, at the interface, the cell without the guest is magnetic, which may be an artefact. In r²SCAN and RPBE, on the faces, the cell without the guest is magnetic, which may be an artefact. The clean CoSi parts more easily within itself, so this isn't where the joint would break, and its own atoms may also gain by staying on the other face.", "r²SCAN": -1.45, "PBEsol": -1.31, "RPBE": -1.31}, {"member": "B as an interstitial", "note": "r²SCAN gives CoSi moments here that are probably that functional's error, and which have moved its values at such interfaces by up to about 30%. So the other methods are the better guide. In r²SCAN, at the interface, the cell without the guest is magnetic, which may be an artefact. In r²SCAN and RPBE, on the faces, the cell without the guest is magnetic, which may be an artefact. The clean CoSi parts more easily within itself, so this isn't where the joint would break, and its own atoms may also gain by staying on the other face.", "r²SCAN": -0.09, "PBEsol": 0.43, "RPBE": 0.09}, {"member": "C as an interstitial", "note": "r²SCAN gives CoSi moments here that are probably that functional's error, and which have moved its values at such interfaces by up to about 30%. So the other methods are the better guide. In r²SCAN, at the interface, the cell without the guest is magnetic, which may be an artefact. A form on the faces that relaxed about 0.9 eV lower isn't counted, since in it the guest has sunk into the other material, or displaced one of its atoms. In r²SCAN and RPBE, on the faces, the cell without the guest is magnetic, which may be an artefact. The clean CoSi parts more easily within itself, so this isn't where the joint would break, and its own atoms may also gain by staying on the other face.", "r²SCAN": -1.01, "PBEsol": -0.57, "RPBE": -0.93}, {"member": "N as an interstitial", "note": "r²SCAN gives CoSi moments here that are probably that functional's error, and which have moved its values at such interfaces by up to about 30%. So the other methods are the better guide. In r²SCAN, at the interface, the cell without the guest is magnetic, which may be an artefact. In r²SCAN and RPBE, on the faces, the cell without the guest is magnetic, which may be an artefact. The clean CoSi parts more easily within itself, so this isn't where the joint would break, and its own atoms may also gain by staying on the other face.", "r²SCAN": -1.83, "PBEsol": -1.61, "RPBE": -1.84}, {"member": "O as an interstitial", "note": "r²SCAN gives CoSi moments here that are probably that functional's error, and which have moved its values at such interfaces by up to about 30%. So the other methods are the better guide. In r²SCAN, in the perfect crystal, the final single point has forces of up to 0.46 eV/Å, so the form may lie somewhat lower. In r²SCAN, at the interface, the final single point has forces of up to 0.47 eV/Å, so the form may lie somewhat lower. In r²SCAN, at the interface, the cell without the guest is magnetic, which may be an artefact. In r²SCAN and RPBE, on the faces, the cell without the guest is magnetic, which may be an artefact. The clean CoSi parts more easily within itself, so this isn't where the joint would break, and its own atoms may also gain by staying on the other face.", "r²SCAN": -3.06, "PBEsol": -2.9, "RPBE": -3.0}, {"member": "F as an interstitial", "note": "r²SCAN gives CoSi moments here that are probably that functional's error, and which have moved its values at such interfaces by up to about 30%. So the other methods are the better guide. In r²SCAN, in the perfect crystal, the final single point has forces of up to 0.46 eV/Å, so the form may lie somewhat lower. In r²SCAN, at the interface, the cell without the guest is magnetic, which may be an artefact. In r²SCAN and RPBE, on the faces, the cell without the guest is magnetic, which may be an artefact. The clean CoSi parts more easily within itself, so this isn't where the joint would break, and its own atoms may also gain by staying on the other face.", "r²SCAN": -3.51, "PBEsol": -3.38, "RPBE": -3.34}], "agreement": {"margin": 0.05, "all methods": {"on_each_member's_sign": {"agree": 5, "disagree": 1}, "on_each_pair's_order": {"agree": 15, "disagree": 0}}, "PBEsol against r²SCAN": {"on_each_member's_sign": {"agree": 5, "disagree": 1}, "on_each_pair's_order": {"agree": 15, "disagree": 0}, "mean_difference": 0.268, "mean_absolute_difference_as_percent_of_the_mean_size": 14.7, "mean_absolute_difference_in_changes_between_members_as_percent_of_their_mean_size": 12.3}, "RPBE against r²SCAN": {"on_each_member's_sign": {"agree": 5, "disagree": 1}, "on_each_pair's_order": {"agree": 15, "disagree": 0}, "mean_difference": 0.103, "mean_absolute_difference_as_percent_of_the_mean_size": 5.8, "mean_absolute_difference_in_changes_between_members_as_percent_of_their_mean_size": 5.7}}}]}